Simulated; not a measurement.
{"formula": "LaAg3F12", "space_group": "R-3c", "property": "effective masses", "method": {"name": "r²SCAN without spin–orbit coupling or phonons, as the bare bands' conductivity masses, averaged over each edge's carriers at 300 K", "program": "The DFT code and BoltzTraP2 26.3.1"}, "notes": ["A carrier's mass is the harmonic mean over directions.", "The distance to the next band is the least at one k-point, among the states within 0.1 eV of the edge.", "Spin–orbit coupling splits a degenerate valence top, and can make the holes' density-of-states mass lighter.", "Values are capped at 50 mₑ. A heavier mass is only rough, and the interpolation's noise can make it far too light.", "Coordinates of k are in the reciprocal axes of the conventional cell.", "The remaining notes are on the crystal's structure and ground state.", "In our tests on oxides and fluorides of Cu or Ag that is beyond divalent, the gap in r²SCAN was typically 45 to 65% narrower than HSE06's, which may itself be too wide."], "caution": "Some of these results are doubtful; see the notes after them.", "structure": {"cell": {"a": 10.047, "c": 14.808}, "sites": [["Ag", "18e", 0.3595, 0, 0.25], ["La", "6a", 0, 0, 0.25], ["F", "36f", 0.0446, 0.5191, 0.4211], ["F", "36f", 0.08, 0.1758, 0.5954]], "relaxed_in": "r²SCAN", "starting_structure": "a calculated one from the Alexandria database"}, "values": {"electron_mass_mₑ": 28, "electron_masses_by_direction_mₑ": {"in the ab plane": 21, "along c": "over 50"}, "electron_density_of_states_mass_mₑ": 28, "effective_density_of_conduction_states_at_300_K_per_cm3": 3.8e+21, "conduction_bottom_at": "zone-boundary point k = (0, 0.5, 1)", "distance_to_the_next_conduction_band_eV": 0.0, "hole_mass_mₑ": 13, "hole_masses_by_direction_mₑ": {"in the ab plane": 28, "along c": 6.5}, "hole_density_of_states_mass_mₑ": 21, "effective_density_of_valence_states_at_300_K_per_cm3": 2.5e+21, "valence_top_at": "Γ", "distance_to_the_next_valence_band_eV": 0.0}, "ground_state": {"method": "r²SCAN", "program": "dft", "energy_above_hull_meV_per_atom": 39, "magnetic_order": "none"}, "notes_on_the_results": {"notes": ["Electrons, whose edge lies at the zone-boundary point k = (0, 0.5, 1): 21.2 mₑ in the ab plane and 79 along c, with a harmonic mean of 28.0. Their density-of-states mass, with all bands and valleys, is 28.3 mₑ. At the edge's own wavevector, the next band lies 0.04 eV higher. Among the states within 0.1 eV of the edge, that vertical distance falls to zero.", "Two bands meet at the valence top, to within 5 meV.", "The gap of these bands, 2.01 eV, is well under HSE06's with spin–orbit coupling, 3.54, so their edges may be other states than the real ones, or have other shapes.", "The remaining notes are on the crystal's structure and ground state.", "The crystal's relaxation began in space group R3c with 32 atoms in the primitive cell, and ended within 0.03 Å of the higher symmetry of space group R-3c."], "on_the_method": {"known_error": "We have no test on bands as narrow as its electrons' and holes', whose masses depend strongly on the functional, and whose real carriers often hop as small polarons."}}, "run_times": {"this_property": ["r²SCAN single point with band energies, 5 runs (32 atoms, 3×3×3 k-mesh): from 12 s (bands at 19 k-points) to 2.1 min (bands at 320 k-points) on 16 vCPUs (AMD EPYC), summing to 6.0 min.", "r²SCAN single point with band energies (32 atoms, 3×3×3 k-mesh, bands at 2 k-points): 24 s on 4 vCPUs (AMD EPYC).", "BoltzTraP2, band interpolation and Boltzmann transport (32 atoms, 22 bands, 276 irreducible k-points): 6 s on 4 vCPUs (AMD EPYC).", "Together these used 99 vCPU-minutes."]}}